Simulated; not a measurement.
{"material": "amorphous SiO₂/largely crystalline HfO₂ with an oxide layer of 75% Zr and 25% Ti", "family": "dipole layers between amorphous silica and largely crystalline hafnia", "design": {"dopant": "Zr", "codopant": "Ti", "share": 25}, "added_cations_1e14_per_cm2": {"Ti": 1.81, "Zr": 5.44}, "method": "Learned potentials made this structure. NEP89 quenched the two films, and PET-MAD relaxed them, and then, with every mass set to 25 u, melted the middle of the stack at 5000 K, held it at 3200 K for 4.5 ps, cooled it to 1400 K in 9 ps and then to 100 K, and relaxed it. r²SCAN at 500 eV (PAW, Γ point, dipole correction) then relaxed it for up to 12 steps, towards 0.12 eV/Å. Atoms tagged 0 stayed where the potentials put them, and those tagged 2 moved as one body. The undoped stacks' and crystalline oxides' values were calculated beforehand in the DFT code, with the same PAW files. A threshold shift is the vacuum step of a blank, which is the same stack with a layer of HfO₂, less this stack's.", "check_against_measurements": "This method missed its check: for six elements, differences between mean shifts were 0.32 V off, where 0.25 was allowed and predicting no change gives 0.44. That supports a large change's direction, and not its size. The other quantities are unchecked. Measured with Ti alone, in other stacks: about +0.25 V for 1 nm of its oxide (Maeng et al., Applied Physics Letters 96, 082905, 2010). No measured shift was compared for Zr.", "limits": "There is no silicon channel, gate metal or fixed charge, and the layer was put at the interface by hand. The potentials have no explicit long-range electrostatics. PET-MAD's energies favour large dipoles more than r²SCAN's do, so it probably exaggerates differences between layers. The slab's free faces can set its gap. The melt's height is fixed by an assumed volume for each oxide, which the added thickness mostly repeats.", "note": "This is one small glass. Its step scatters from glass to glass by 0.6 to 1.2 V, depending on the layer, so only the mean of many is a prediction. A state's shares are as the DFT code divides it among the atoms, and another division would give other shares.", "zero_of_the_shifts": "The blank only adds HfO₂ to HfO₂, which should shift nothing, yet its vacuum step lies 0.26 ± 0.05 V from that of the stack with no layer, for an unknown cause. So the zero of these shifts is unsure by about that much, and those from the blank were mostly more negative than the measured ones. This layer's mean shift is negative from the blank and positive from the stack with no layer, so the calculation doesn't show which way it moves a threshold.", "threshold_shift_of_all_cells_V": {"mean": -0.047, "standard_error": 0.061, "cells": 127, "mean_from_the_stack_with_no_layer": 0.218}, "r2SCAN": {"vacuum_step_hafnia_less_silica_eV": -2.288, "slab_gap_eV": 3.365, "highest_filled_state_shares": {"O": 0.95, "Si": 0.04, "Hf": 0.0, "Zr": 0.0, "Ti": 0.0}, "lowest_empty_state_shares": {"O": 0.2, "Si": 0.0, "Hf": 0.03, "Zr": 0.01, "Ti": 0.76}, "threshold_shift_V": 0.662, "largest_force_left_eV_per_angstrom": 0.101, "dopants": {"Ti": {"effective_coordination_number": 3.68, "oxygen_bond_angstrom": 1.857, "share_of_its_oxygens_on_Si": 0.25, "share_of_its_oxygens_on_Hf": 0.38}, "Zr": {"effective_coordination_number": 4.99, "oxygen_bond_angstrom": 2.052, "share_of_its_oxygens_on_Si": 0.3, "share_of_its_oxygens_on_Hf": 0.67}}, "Si_O_Si_bridges": 42, "oxygens_on_one_Si": 13, "O_O_bonds": 0}, "structure_from_the_learned_potentials": {"cell_angstrom": [10.5, 10.5, 29.0], "elements": "O Si O O O O O O O O O O O Si Si Si O O Si Si O O O O Si Si O Si Si O Si O Si O O O O Si O Si Si O O O Si O O O O O Si O O O O O O O Si O Si O Si O O Si Si Si Si O O O O Hf O O O Hf O O O Hf O O Hf O O Hf Hf O O Hf O O O O Hf O O O O Hf Hf O Hf O Hf Hf O Hf O O O Hf O O Hf O O Hf O O O Hf Hf O Hf O O O O Hf Hf O O Hf O O O O O Hf O O O O O Zr Zr Zr O Zr O O O Zr O O O Ti Zr O O O O Ti O O", "tags": "100110001110111100110010000011100110110001111101011010011110000111001100121121222111221122211111122121222221211212221121221121112212211221112221111111111111111111111111", "positions_angstrom": [[8.507, 8.405, 12.94], [8.002, 7.991, 6.037], [7.133, 3.147, 7.408], [8.024, 6.387, 9.362], [1.924, 6.019, 10.847], [8.863, 3.274, 5.5], [6.727, 7.056, 5.65], [1.797, 2.548, 8.487], [10.023, 6.833, 11.512], [4.302, 5.245, 12.732], [3.254, 9.126, 13.783], [3.029, 1.208, 6.573], [0.154, 9.438, 11.737], [5.768, 10.34, 12.126], [10.044, 3.156, 11.948], [1.641, 5.816, 16.858], [7.755, 9.486, 5.375], [6.931, 1.698, 5.151], [5.629, 5.04, 11.811], [2.998, 10.489, 12.867], [6.109, 5.636, 7.783], [7.339, 0.576, 7.511], [0.153, 2.64, 10.534], [2.779, 5.827, 8.388], [5.842, 5.8, 6.196], [6.678, 1.872, 8.278], [9.803, 2.257, 7.956], [6.895, 0.259, 5.953], [4.802, 8.9, 9.419], [4.227, 3.5, 16.295], [0.823, 6.04, 12.053], [10.271, 7.116, 8.168], [10.006, 3.238, 6.637], [2.491, 10.19, 11.335], [5.9, 3.452, 11.645], [5.298, 10.439, 5.955], [5.577, 5.644, 10.312], [7.108, 2.429, 11.347], [10.113, 4.796, 7.083], [2.876, 5.554, 6.789], [8.895, 7.682, 8.826], [7.138, 2.035, 9.781], [8.44, 3.254, 11.715], [5.424, 9.824, 10.611], [9.461, 8.34, 11.627], [5.557, 6.924, 14.74], [8.03, 8.326, 7.622], [1.377, 6.827, 13.367], [1.516, 6.285, 6.204], [6.026, 9.115, 13.21], [1.196, 9.691, 10.489], [4.183, 9.732, 8.12], [6.934, 0.989, 12.109], [0.881, 2.665, 5.988], [4.234, 6.1, 6.065], [1.442, 8.312, 9.642], [4.46, 0.639, 12.653], [3.774, 7.792, 9.992], [2.437, 6.957, 9.632], [3.01, 3.944, 6.595], [10.464, 6.344, 6.744], [6.355, 4.455, 5.381], [4.367, 0.51, 7.158], [0.293, 4.54, 12.352], [0.658, 0.33, 9.446], [6.416, 6.389, 9.156], [2.219, 2.569, 6.907], [7.271, 3.165, 5.795], [0.436, 1.921, 9.126], [5.995, 7.937, 8.963], [9.401, 7.14, 5.738], [5.075, 1.674, 8.061], [7.488, 9.928, 19.576], [9.146, 10.108, 23.421], [9.086, 1.838, 18.256], [0.276, 9.933, 19.757], [5.646, 8.645, 22.028], [9.132, 5.776, 19.76], [2.146, 0.868, 21.841], [2.147, 3.393, 22.029], [7.397, 0.902, 23.797], [7.278, 8.392, 18.21], [9.137, 4.287, 18.336], [0.711, 7.283, 16.468], [7.395, 7.526, 22.318], [3.894, 6.153, 23.789], [5.623, 7.132, 18.161], [3.94, 3.271, 18.392], [2.146, 10.11, 23.422], [3.897, 8.96, 23.849], [9.144, 0.862, 21.838], [5.636, 0.565, 19.625], [5.728, 1.913, 18.031], [0.478, 2.178, 16.326], [2.254, 1.977, 18.305], [7.418, 7.274, 20.099], [7.411, 3.23, 18.635], [3.896, 0.902, 23.792], [2.146, 8.643, 22.03], [2.08, 0.921, 13.776], [5.647, 6.119, 21.836], [2.163, 5.693, 19.827], [3.896, 2.278, 22.322], [9.146, 3.388, 22.033], [5.646, 4.862, 23.418], [7.393, 3.712, 23.848], [3.895, 7.529, 22.319], [0.412, 3.04, 18.128], [7.395, 8.96, 23.844], [1.922, 7.983, 14.875], [4.042, 1.978, 20.116], [0.397, 3.709, 23.848], [7.323, 1.915, 20.213], [5.647, 10.111, 23.421], [9.148, 8.639, 22.03], [0.393, 6.15, 23.798], [9.157, 0.614, 19.769], [3.914, 9.96, 19.88], [9.15, 6.112, 21.837], [2.123, 0.571, 19.706], [2.14, 6.117, 21.839], [3.897, 3.712, 23.847], [7.423, 4.695, 20.118], [0.508, 8.405, 18.337], [0.396, 7.523, 22.323], [8.628, 6.687, 17.879], [5.668, 5.853, 19.742], [3.606, 8.476, 16.243], [0.397, 8.959, 23.849], [7.396, 6.153, 23.789], [5.913, 3.838, 14.399], [2.146, 4.861, 23.421], [7.395, 2.275, 22.323], [0.274, 7.259, 20.016], [3.889, 7.228, 20.158], [0.396, 2.274, 22.322], [5.646, 3.394, 22.027], [9.276, 9.238, 17.533], [3.858, 4.653, 19.94], [0.415, 1.957, 20.125], [5.649, 0.868, 21.84], [9.146, 4.86, 23.421], [0.394, 0.9, 23.793], [2.707, 5.956, 15.617], [7.58, 3.581, 16.502], [10.197, 2.165, 13.192], [2.197, 6.895, 18.185], [5.216, 9.181, 15.19], [4.523, 5.182, 14.706], [8.816, 5.24, 16.411], [2.11, 9.557, 18.195], [0.324, 1.122, 14.711], [5.72, 4.4, 18.336], [8.368, 6.383, 14.856], [5.424, 0.609, 15.349], [3.921, 8.464, 18.389], [8.921, 8.673, 10.106], [0.394, 9.404, 15.008], [5.573, 9.64, 17.986], [9.017, 9.315, 15.622], [5.879, 2.485, 15.809], [0.291, 4.855, 16.547], [7.209, 8.706, 15.943], [0.457, 4.687, 19.854], [8.82, 0.447, 15.231], [7.194, 7.205, 13.704], [6.834, 5.951, 12.508], [2.219, 4.521, 17.905]]}, "structure_after_r2SCAN": {"cell_angstrom": [10.5, 10.5, 29.0], "elements": "O Si O O O O O O O O O O O Si Si Si O O Si Si O O O O Si Si O Si Si O Si O Si O O O O Si O Si Si O O O Si O O O O O Si O O O O O O O Si O Si O Si O O Si Si Si Si O O O O Hf O O O Hf O O O Hf O O Hf O O Hf Hf O O Hf O O O O Hf O O O O Hf Hf O Hf O Hf Hf O Hf O O O Hf O O Hf O O Hf O O O Hf Hf O Hf O O O O Hf Hf O O Hf O O O O O Hf O O O O O Zr Zr Zr O Zr O O O Zr O O O Ti Zr O O O O Ti O O", "tags": "100110001110111100110010000011100110110001111101011010011110000111001100121121222111221122211111122121222221211212221121221121112212211221112221111111111111111111111111", "positions_angstrom": [[8.726, 8.429, 13.026], [8.002, 7.991, 6.037], [7.133, 3.147, 7.408], [8.015, 6.403, 9.378], [1.93, 5.995, 10.746], [8.863, 3.274, 5.5], [6.727, 7.056, 5.65], [1.797, 2.548, 8.487], [10.019, 6.824, 11.429], [4.294, 5.169, 12.571], [3.344, 9.105, 13.526], [3.029, 1.208, 6.573], [0.277, 9.424, 11.661], [5.877, 10.342, 12.012], [10.024, 3.16, 11.868], [1.737, 5.646, 16.492], [7.755, 9.486, 5.375], [6.931, 1.698, 5.151], [5.621, 4.995, 11.651], [3.102, 10.483, 12.645], [6.109, 5.636, 7.783], [7.339, 0.576, 7.511], [0.137, 2.564, 10.507], [2.779, 5.827, 8.388], [5.842, 5.8, 6.196], [6.678, 1.872, 8.278], [9.803, 2.257, 7.956], [6.895, 0.259, 5.953], [4.823, 8.91, 9.39], [4.319, 3.31, 15.918], [0.824, 6.005, 11.917], [10.271, 7.116, 8.168], [10.006, 3.238, 6.637], [2.596, 10.22, 11.112], [5.888, 3.414, 11.454], [5.298, 10.439, 5.955], [5.498, 5.65, 10.199], [7.147, 2.429, 11.286], [10.113, 4.796, 7.083], [2.876, 5.554, 6.789], [8.895, 7.682, 8.826], [7.231, 1.968, 9.75], [8.428, 3.328, 11.658], [5.534, 9.865, 10.496], [9.554, 8.356, 11.602], [5.628, 6.822, 14.515], [8.03, 8.326, 7.622], [1.413, 6.788, 13.19], [1.516, 6.285, 6.204], [6.146, 9.053, 13.002], [1.262, 9.689, 10.358], [4.183, 9.732, 8.12], [7.032, 1.004, 12.089], [0.881, 2.665, 5.988], [4.234, 6.1, 6.065], [1.487, 8.304, 9.536], [4.558, 0.651, 12.495], [3.802, 7.814, 10.015], [2.488, 6.965, 9.59], [3.01, 3.944, 6.595], [10.464, 6.344, 6.744], [6.355, 4.455, 5.381], [4.367, 0.51, 7.158], [0.304, 4.521, 12.249], [0.65, 0.297, 9.341], [6.416, 6.41, 9.123], [2.219, 2.569, 6.907], [7.271, 3.165, 5.795], [0.436, 1.895, 9.086], [5.987, 7.941, 8.899], [9.401, 7.14, 5.738], [5.075, 1.674, 8.061], [7.575, 9.7, 19.14], [9.257, 9.868, 23.005], [9.2, 1.627, 17.89], [0.38, 9.73, 19.372], [5.757, 8.405, 21.612], [9.232, 5.574, 19.345], [2.257, 0.628, 21.425], [2.258, 3.153, 21.613], [7.507, 0.662, 23.381], [7.41, 8.171, 17.76], [9.256, 4.069, 17.955], [0.791, 7.107, 16.117], [7.506, 7.286, 21.901], [4.005, 5.912, 23.373], [5.723, 6.926, 17.763], [4.049, 3.059, 17.993], [2.257, 9.87, 23.006], [4.008, 8.72, 23.433], [9.255, 0.622, 21.422], [5.749, 0.346, 19.192], [5.839, 1.712, 17.632], [0.597, 2.031, 16.054], [2.379, 1.782, 17.943], [7.536, 7.05, 19.689], [7.529, 3.008, 18.246], [4.007, 0.662, 23.376], [2.257, 8.403, 21.614], [2.149, 0.922, 13.507], [5.758, 5.879, 21.42], [2.303, 5.478, 19.419], [4.007, 2.037, 21.906], [9.257, 3.148, 21.617], [5.757, 4.622, 23.002], [7.504, 3.472, 23.432], [4.005, 7.289, 21.903], [0.521, 2.847, 17.85], [7.506, 8.72, 23.428], [2.056, 7.922, 14.62], [4.166, 1.745, 19.712], [0.508, 3.469, 23.432], [7.427, 1.675, 19.806], [5.758, 9.871, 23.005], [9.258, 8.399, 21.614], [0.504, 5.91, 23.382], [9.242, 0.367, 19.36], [4.047, 9.733, 19.478], [9.26, 5.872, 21.421], [2.245, 0.349, 19.3], [2.251, 5.877, 21.423], [4.008, 3.472, 23.431], [7.533, 4.469, 19.718], [0.589, 8.223, 17.945], [0.506, 7.283, 21.907], [8.694, 6.437, 17.469], [5.792, 5.631, 19.324], [3.696, 8.311, 15.936], [0.507, 8.719, 23.433], [7.506, 5.913, 23.373], [6.064, 3.777, 14.097], [2.256, 4.621, 23.005], [7.506, 2.035, 21.907], [0.359, 7.049, 19.61], [3.991, 6.992, 19.76], [0.507, 2.034, 21.906], [5.757, 3.154, 21.611], [9.365, 8.989, 17.119], [3.99, 4.422, 19.544], [0.526, 1.74, 19.735], [5.76, 0.628, 21.424], [9.257, 4.62, 23.005], [0.505, 0.66, 23.377], [2.823, 5.83, 15.294], [7.74, 3.311, 16.131], [10.152, 2.192, 13.126], [2.295, 6.712, 17.808], [5.332, 9.063, 14.977], [4.608, 5.046, 14.499], [8.957, 4.982, 16.015], [2.212, 9.366, 17.813], [0.407, 1.008, 14.459], [5.848, 4.199, 17.907], [8.437, 6.138, 14.522], [5.575, 0.472, 15.028], [4.023, 8.245, 18.018], [8.919, 8.684, 10.121], [0.554, 9.328, 14.782], [5.67, 9.426, 17.501], [9.131, 9.124, 15.102], [6.019, 2.349, 15.424], [0.423, 4.678, 16.164], [7.337, 8.471, 15.552], [0.582, 4.48, 19.458], [8.9, 0.27, 14.864], [7.244, 7.101, 13.556], [6.842, 5.923, 12.297], [2.35, 4.343, 17.525]]}, "run_times": ["melt and quench of 2 cells with the learned potential PET-MAD, 64 runs (168 atoms): 2,771 to 4,837 s each on 4 vCPUs (AMD EPYC, Intel Xeon).", "r²SCAN relaxation, 128 runs (168 atoms): 106 to 725 s each on 16 vCPUs (AMD EPYC, Intel Xeon).", "HSE06 single point, 4 runs (168 atoms): 511 to 561 s each on 16 vCPUs (AMD EPYC)."]}